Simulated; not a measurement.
{"formula": "CsRbCd2Sb2", "space_group": "P-3m1", "property": "spin–orbit splittings at the band edges", "method": {"name": "r²SCAN with spin–orbit coupling", "program": "dft", "known_error": "In our tests on 11 semiconductors with no atom heavier than tellurium, r²SCAN's split-off energies were typically 5% under the measured ones (in Carrier and Wei, arXiv:cond-mat/0403409), while its gaps are usually too narrow, and its spin splittings have had only one test against measurement (Sakano et al., arXiv:1205.3005)."}, "notes": ["The bands, and so the gap, were made self-consistent with spin–orbit coupling, with no atom moved.", "The crystal has an inversion, which with time reversal keeps every level twofold, so no band's spins are split.", "The remaining notes are on the crystal's structure and ground state.", "The ground state's two gaps alone don't show whether spin–orbit coupling has inverted the bands.", "With spin–orbit coupling a gap in r²SCAN+rVV10 is usually too narrow, unless the bands are inverted, so it needn't be nearer the real one than the gap without."], "caution": "The crystal's structure or ground state is in some doubt; see the notes after the results.", "values": {"r²SCAN_gap_without_the_coupling_eV": 0.5, "r²SCAN_gap_with_the_coupling_eV": 0.31, "valence_top_at": "Γ", "conduction_bottom_at": "Γ", "valence_spin_splitting_meV": 0, "valence_spin_splitting_coefficient_α_eV_Å": 0, "conduction_spin_splitting_meV": 0, "conduction_spin_splitting_coefficient_α_eV_Å": 0}, "structure": {"cell": {"a": 4.839, "c": 11.241}, "sites": [["Cs", "1a", 0, 0, 0], ["Rb", "1b", 0, 0, 0.5], ["Cd", "2d", "1/3", "2/3", 0.2628], ["Sb", "2d", "1/3", "2/3", 0.7405]], "relaxed_in": "r²SCAN+rVV10", "starting_structure": "a calculated one from the Open Quantum Materials Database"}, "ground_state": {"method": "r²SCAN+rVV10", "program": "dft", "energy_above_hull_meV_per_atom": 15, "magnetic_order": "none"}, "notes_on_the_results": {"notes": ["Without the coupling, neither edge is a threefold level that lies clear of the other bands, so no split-off energy is given.", "The remaining notes are on the crystal's structure and ground state.", "In r²SCAN+rVV10, a gap as narrow as this crystal's is often half the real one, or less."]}, "run_times": {"this_property": ["r²SCAN single point, 2 runs (6 atoms): 7 s (50 k-points) and 11 s (243 k-points) on 4 vCPUs (Intel Xeon).", "r²SCAN single point with band energies, 2 runs (6 atoms, 144 k-points): 7 s (bands at 4 k-points) and 18 s (bands at 99 k-points) on 4 vCPUs (Intel Xeon).", "r²SCAN+SOC single point with band energies (6 atoms, 72 k-points, with a search for the band edges over many further k-points): 5 s on 16 vCPUs (AMD EPYC).", "Together these used 4.2 vCPU-minutes."]}}